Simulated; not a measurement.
{"material": "amorphous SiO₂/largely crystalline HfO₂ with an oxide layer of 75% Bi and 25% La", "family": "dipole layers between amorphous silica and largely crystalline hafnia", "design": {"dopant": "La", "codopant": "Bi", "share": 75}, "added_cations_1e14_per_cm2": {"Bi": 5.44, "La": 1.81}, "method": "Learned potentials made this structure. NEP89 quenched the two films, and PET-MAD relaxed them, and then, with every mass set to 25 u, melted the middle of the stack at 5000 K, held it at 3200 K for 4.5 ps, cooled it to 1400 K in 9 ps and then to 100 K, and relaxed it. r²SCAN at 500 eV (PAW, Γ point, dipole correction) then relaxed it for up to 12 steps, towards 0.12 eV/Å. Atoms tagged 0 stayed where the potentials put them, and those tagged 2 moved as one body. The undoped stacks' and crystalline oxides' values were calculated beforehand in the DFT code, with the same PAW files. A threshold shift is the vacuum step of a blank, which is the same stack with a layer of HfO₂, less this stack's.", "check_against_measurements": "This method missed its check: for six elements, differences between mean shifts were 0.32 V off, where 0.25 was allowed and predicting no change gives 0.44. That supports a large change's direction, and not its size. The other quantities are unchecked. No measured shift was compared for Bi.", "limits": "There is no silicon channel, gate metal or fixed charge, and the layer was put at the interface by hand. The potentials have no explicit long-range electrostatics. PET-MAD's energies favour large dipoles more than r²SCAN's do, so it probably exaggerates differences between layers. The slab's free faces can set its gap. The melt's height is fixed by an assumed volume for each oxide, which the added thickness mostly repeats.", "note": "This is one small glass. Its step scatters from glass to glass by 0.6 to 1.2 V, depending on the layer, so only the mean of many is a prediction. A state's shares are as the DFT code divides it among the atoms, and another division would give other shares.", "zero_of_the_shifts": "The blank only adds HfO₂ to HfO₂, which should shift nothing, yet its vacuum step lies 0.26 ± 0.05 V from that of the stack with no layer, for an unknown cause. So the zero of these shifts is unsure by about that much, and those from the blank were mostly more negative than the measured ones.", "threshold_shift_of_all_cells_V": {"mean": -0.705, "standard_error": 0.06, "cells": 126, "mean_from_the_stack_with_no_layer": -0.448}, "r2SCAN": {"vacuum_step_hafnia_less_silica_eV": -1.171, "slab_gap_eV": 3.316, "highest_filled_state_shares": {"O": 0.79, "Si": 0.0, "Hf": 0.03, "La": 0.01, "Bi": 0.17}, "lowest_empty_state_shares": {"O": 0.45, "Si": 0.0, "Hf": 0.13, "La": 0.0, "Bi": 0.42}, "threshold_shift_V": -0.531, "largest_force_left_eV_per_angstrom": 0.827, "dopants": {"Bi": {"effective_coordination_number": 4.2, "oxygen_bond_angstrom": 2.221, "share_of_its_oxygens_on_Si": 0.16, "share_of_its_oxygens_on_Hf": 0.84}, "La": {"effective_coordination_number": 5.67, "oxygen_bond_angstrom": 2.484, "share_of_its_oxygens_on_Si": 0.17, "share_of_its_oxygens_on_Hf": 0.83}}, "Si_O_Si_bridges": 45, "oxygens_on_one_Si": 6, "O_O_bonds": 0}, "structure_from_the_learned_potentials": {"cell_angstrom": [10.5, 10.5, 29.0], "elements": "O O O O O Si Si Si Si O Si Si O O O O O O O O Si Si O O Si Si O O O O Si O O Si Si O O Si O O Si Si Si Si O Si O O O O O O Si Si O O O Si O O O O O Si O O O O O Si O O Hf O Hf Hf Hf Hf O O O O O O O O O O O Hf O O O O O O O O O O O O O O Hf Hf Hf O O O O O Hf Hf Hf O O O O O Hf Hf Hf Hf Hf Hf O Hf O Hf Hf O O O O O Hf Hf O O Hf O O O O O O La O Bi O O O Bi O Bi O Bi O O O Bi La Bi", "tags": "01101001111001001110010101100011110000111111101110000111000000000011100122111121112121122122212112121221121221212121121212212222112211112122211211111111111111111111", "positions_angstrom": [[1.5, 6.109, 8.338], [8.431, 10.144, 11.988], [9.511, 6.386, 16.692], [9.453, 1.032, 5.011], [9.852, 7.064, 12.63], [4.208, 8.184, 6.016], [9.647, 2.476, 5.806], [10.405, 6.048, 11.501], [1.866, 10.023, 12.435], [3.645, 9.388, 9.971], [7.014, 4.052, 9.224], [3.072, 6.487, 8.204], [7.533, 4.379, 7.707], [1.526, 5.918, 11.558], [8.498, 3.562, 5.392], [2.8, 2.696, 7.33], [2.198, 1.608, 9.609], [2.357, 3.454, 11.608], [6.714, 5.953, 12.431], [9.347, 2.106, 7.369], [7.524, 4.675, 6.121], [8.882, 3.4, 11.496], [7.769, 8.031, 7.449], [7.642, 3.181, 12.496], [6.704, 9.218, 7.479], [0.316, 7.112, 8.702], [4.634, 3.593, 16.464], [3.265, 4.152, 5.246], [8.193, 6.123, 5.736], [9.105, 8.671, 5.209], [2.884, 2.055, 11.024], [4.452, 2.292, 10.704], [9.263, 0.386, 9.512], [5.37, 1.408, 9.709], [9.963, 10.041, 5.522], [0.976, 9.902, 5.003], [5.645, 8.907, 6.294], [2.952, 1.328, 8.194], [5.858, 0.081, 10.547], [0.47, 10.31, 11.665], [5.587, 6.057, 11.304], [2.533, 8.249, 10.262], [9.546, 0.42, 11.15], [2.647, 4.932, 12.248], [9.954, 6.482, 9.963], [2.338, 2.895, 5.773], [9.698, 2.022, 11.439], [3.358, 6.899, 9.757], [6.022, 5.176, 9.932], [3.351, 7.867, 7.369], [0.69, 3.065, 5.641], [9.98, 10.101, 7.144], [4.397, 5.188, 5.884], [5.228, 9.104, 10.166], [5.914, 8.78, 8.784], [4.157, 5.469, 11.9], [5.934, 4.643, 5.681], [2.359, 10.478, 5.618], [3.961, 5.355, 7.452], [3.424, 9.337, 5.196], [2.252, 0.192, 7.25], [2.692, 1.472, 5.023], [4.458, 0.77, 8.458], [8.807, 7.499, 6.342], [10.143, 7.243, 7.206], [4.354, 6.725, 5.269], [1.144, 8.369, 9.391], [8.38, 3.935, 10.069], [6.43, 2.508, 9.172], [9.003, 0.622, 7.926], [7.481, 0.161, 7.496], [2.774, 0.85, 12.089], [3.881, 5.068, 23.568], [5.031, 3.317, 23.993], [8.06, 5.06, 19.858], [5.302, 3.67, 18.439], [7.192, 3.536, 14.334], [5.44, 10.371, 18.441], [10.281, 3.327, 23.997], [1.424, 10.263, 20.243], [1.509, 6.936, 20.303], [1.521, 3.246, 20.296], [2.589, 3.325, 23.944], [1.249, 5.088, 18.498], [5.351, 5.068, 22.179], [4.359, 10.371, 16.523], [2.102, 1.683, 18.279], [5.35, 8.57, 22.177], [10.277, 10.326, 23.992], [0.808, 10.303, 18.275], [7.836, 10.324, 23.943], [7.878, 8.574, 21.985], [5.352, 1.572, 22.174], [6.744, 3.299, 20.152], [2.586, 10.322, 23.94], [9.377, 6.515, 19.434], [4.691, 1.748, 18.454], [2.63, 1.577, 21.985], [7.133, 0.943, 17.678], [2.628, 8.576, 21.98], [7.657, 5.294, 15.071], [5.028, 10.321, 23.99], [5.026, 6.819, 23.992], [4.034, 5.35, 18.203], [5.509, 6.856, 18.644], [1.216, 10.327, 22.467], [3.141, 1.734, 19.978], [7.879, 5.073, 21.988], [10.277, 6.823, 23.993], [9.976, 8.836, 18.093], [7.834, 6.827, 23.943], [8.779, 2.768, 15.207], [6.47, 3.321, 22.467], [0.577, 3.128, 18.337], [1.22, 3.327, 22.469], [3.99, 10.396, 20.006], [7.841, 8.29, 14.808], [7.881, 1.576, 21.986], [1.61, 6.499, 16.263], [7.838, 3.324, 23.944], [2.7, 5.232, 19.903], [3.879, 8.57, 23.566], [9.129, 8.574, 23.571], [0.471, 6.943, 18.017], [6.466, 6.82, 22.468], [9.132, 5.073, 23.572], [2.585, 6.826, 23.936], [3.884, 1.57, 23.568], [9.296, 3.654, 19.194], [7.587, 6.944, 16.173], [6.467, 10.322, 22.467], [0.1, 8.576, 22.181], [4.045, 3.591, 20.027], [6.66, 10.342, 20.148], [6.786, 5.116, 18.259], [6.797, 6.792, 20.308], [9.133, 1.576, 23.572], [3.011, 8.544, 19.929], [0.102, 1.579, 22.181], [2.63, 5.07, 21.983], [1.214, 6.824, 22.464], [1.107, 3.367, 16.391], [1.986, 8.437, 18.173], [0.1, 5.075, 22.179], [2.292, 8.543, 11.839], [4.07, 6.793, 20.202], [1.57, 10.42, 16.44], [3.163, 1.769, 16.058], [4.549, 8.566, 18.479], [2.846, 8.92, 15.794], [5.514, 6.756, 16.474], [6.235, 1.884, 14.957], [2.074, 9.928, 14.023], [7.907, 8.04, 12.665], [10.016, 1.318, 18.19], [7.885, 0.832, 15.674], [9.886, 4.574, 12.04], [8.4, 8.468, 19.667], [5.513, 7.767, 11.087], [2.354, 4.848, 13.847], [7.133, 8.09, 17.959], [8.168, 1.58, 19.639], [0.136, 4.973, 15.064], [3.736, 5.54, 15.897]]}, "structure_after_r2SCAN": {"cell_angstrom": [10.5, 10.5, 29.0], "elements": "O O O O O Si Si Si Si O Si Si O O O O O O O O Si Si O O Si Si O O O O Si O O Si Si O O Si O O Si Si Si Si O Si O O O O O O Si Si O O O Si O O O O O Si O O O O O Si O O Hf O Hf Hf Hf Hf O O O O O O O O O O O Hf O O O O O O O O O O O O O O Hf Hf Hf O O O O O Hf Hf Hf O O O O O Hf Hf Hf Hf Hf Hf O Hf O Hf Hf O O O O O Hf Hf O O Hf O O O O O O La O Bi O O O Bi O Bi O Bi O O O Bi La Bi", "tags": "01101001111001001110010101100011110000111111101110000111000000000011100122111121112121122122212112121221121221212121121212212222112211112122211211111111111111111111", "positions_angstrom": [[1.5, 6.109, 8.338], [8.495, 10.442, 12.028], [9.108, 7.413, 16.388], [9.453, 1.032, 5.011], [9.809, 7.318, 12.542], [4.208, 8.184, 6.016], [9.647, 2.476, 5.806], [10.312, 6.19, 11.475], [1.654, 10.038, 12.358], [3.636, 9.429, 9.966], [6.999, 4.076, 9.211], [3.072, 6.487, 8.204], [7.533, 4.379, 7.707], [1.416, 5.93, 11.537], [8.498, 3.562, 5.392], [2.8, 2.696, 7.33], [2.211, 1.58, 9.618], [2.298, 3.442, 11.572], [6.514, 5.887, 12.372], [9.347, 2.106, 7.369], [7.524, 4.675, 6.121], [8.802, 3.537, 11.501], [7.769, 8.031, 7.449], [7.498, 3.247, 12.368], [6.704, 9.218, 7.479], [0.329, 7.141, 8.676], [4.209, 4.759, 16.173], [3.265, 4.152, 5.246], [8.193, 6.123, 5.736], [9.105, 8.671, 5.209], [2.841, 2.013, 11.063], [4.426, 2.202, 10.784], [9.16, 0.512, 9.51], [5.358, 1.41, 9.727], [9.963, 10.041, 5.522], [0.976, 9.902, 5.003], [5.645, 8.907, 6.294], [2.952, 1.328, 8.194], [5.897, 0.065, 10.521], [0.449, 10.383, 11.318], [5.458, 6.067, 11.18], [2.512, 8.298, 10.226], [9.562, 0.662, 11.084], [2.554, 4.935, 12.188], [9.914, 6.588, 9.924], [2.338, 2.895, 5.773], [9.765, 2.234, 11.42], [3.344, 6.937, 9.749], [5.973, 5.216, 9.844], [3.351, 7.867, 7.369], [0.69, 3.065, 5.641], [9.98, 10.101, 7.144], [4.397, 5.188, 5.884], [5.206, 9.116, 10.136], [5.905, 8.76, 8.774], [4.04, 5.476, 11.754], [5.934, 4.643, 5.681], [2.359, 10.478, 5.618], [3.961, 5.355, 7.452], [3.424, 9.337, 5.196], [2.252, 0.192, 7.25], [2.692, 1.472, 5.023], [4.458, 0.77, 8.458], [8.807, 7.499, 6.342], [10.143, 7.243, 7.206], [4.354, 6.725, 5.269], [1.162, 8.41, 9.312], [8.382, 4.019, 10.022], [6.392, 2.542, 9.212], [9.003, 0.622, 7.926], [7.481, 0.161, 7.496], [2.66, 0.848, 12.182], [3.429, 6.207, 23.171], [4.579, 4.456, 23.596], [7.642, 6.218, 19.469], [4.886, 4.827, 18.102], [6.815, 4.452, 13.838], [5.005, 11.574, 18.066], [9.829, 4.466, 23.6], [0.972, 11.332, 19.804], [1.075, 8.107, 19.884], [1.09, 4.347, 19.941], [2.137, 4.464, 23.547], [0.794, 6.177, 18.202], [4.9, 6.208, 21.782], [4.084, 11.55, 16.167], [1.672, 2.776, 17.933], [4.899, 9.709, 21.78], [9.826, 11.465, 23.595], [0.415, 11.445, 17.805], [7.384, 11.463, 23.545], [7.426, 9.713, 21.588], [4.9, 2.711, 21.777], [6.311, 4.461, 19.762], [2.134, 11.461, 23.542], [8.963, 7.66, 19.073], [4.261, 2.936, 18.124], [2.178, 2.716, 21.587], [6.679, 2.21, 17.336], [2.177, 9.715, 21.583], [7.377, 6.097, 14.855], [4.576, 11.46, 23.592], [4.574, 7.958, 23.595], [3.61, 6.522, 17.827], [5.078, 8.02, 18.266], [0.765, 11.466, 22.069], [2.722, 2.893, 19.604], [7.428, 6.212, 21.59], [9.825, 7.962, 23.596], [9.595, 9.936, 17.66], [7.383, 7.966, 23.546], [8.362, 3.67, 14.901], [6.018, 4.46, 22.07], [0.152, 4.21, 18.034], [0.768, 4.466, 22.072], [3.561, 11.55, 19.634], [7.523, 8.926, 14.325], [7.429, 2.715, 21.589], [1.243, 7.415, 15.952], [7.386, 4.463, 23.547], [2.29, 6.395, 19.52], [3.427, 9.709, 23.168], [8.677, 9.712, 23.173], [0.087, 8.028, 17.64], [6.014, 7.959, 22.071], [8.68, 6.212, 23.174], [2.133, 7.964, 23.538], [3.432, 2.709, 23.171], [8.847, 4.783, 18.793], [7.142, 7.777, 15.848], [6.016, 11.461, 22.07], [-0.351, 9.715, 21.783], [3.613, 4.768, 19.677], [6.258, 11.492, 19.755], [6.395, 6.284, 17.84], [6.348, 7.91, 19.919], [8.681, 2.715, 23.174], [2.572, 9.713, 19.549], [-0.35, 2.718, 21.784], [2.178, 6.21, 21.585], [0.763, 7.964, 22.067], [0.66, 4.41, 16.114], [1.606, 9.549, 17.73], [-0.351, 6.214, 21.781], [2.208, 8.586, 11.79], [3.636, 7.969, 19.829], [1.302, 11.566, 15.998], [2.783, 3.004, 15.579], [4.133, 9.736, 18.084], [2.609, 9.933, 15.698], [5.074, 7.841, 16.086], [5.674, 3.037, 14.573], [1.336, 9.852, 13.906], [7.869, 8.458, 12.38], [9.575, 2.404, 17.796], [7.303, 1.879, 15.31], [9.66, 4.812, 12.107], [8.014, 9.621, 19.226], [5.462, 7.771, 11.057], [2.383, 4.883, 13.79], [6.763, 9.144, 17.541], [7.754, 2.725, 19.251], [-0.476, 5.89, 14.861], [3.322, 6.598, 15.47]]}, "run_times": ["melt and quench of 2 cells with the learned potential PET-MAD, 64 runs (164 atoms): 2,636 to 8,797 s each on 4 vCPUs (AMD EPYC, Intel Xeon).", "r²SCAN relaxation, 127 runs (164 atoms): 116 to 1,249 s each on 16 vCPUs (AMD EPYC, Intel Xeon).", "HSE06 single point, 4 runs (164 atoms): 659 to 1,110 s each on 16 vCPUs (Intel Xeon)."]}